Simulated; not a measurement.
{"formula": "VO2", "space_group": "Pnma", "property": "refractive index and optical absorption", "method": {"name": "r²SCAN+U by independent particles, moved to HSE06's gap, without excitons, local fields, phonons or spin–orbit coupling", "program": "dft", "known_error": "We have no test on magnets, and in our tests on 54 other crystals with direct gaps over 1.2 eV, it missed the refractive index measured below the gap by 3% on average."}, "notes": ["HSE06 can hold up moments and open a false gap in a compound that is really a metal, as many with one d electron or a mixed valence are.", "The onsets share the error of HSE06's gap. In our tests on seven magnetic oxides of Ti or V, HSE06's gap was 0.9 to 2.2 eV wider than the measured one.", "The remaining notes are on the crystal's structure and ground state.", "A crystal with this formula and space group has been made, but this one began from another, predicted structure, and needn't have the same arrangement of atoms.", "r²SCAN+U can choose the wrong magnetic order, or give one to a crystal that really has none.", "A U can give moments to a compound with one d electron that really has none, as it does the metal SrVO₃, and VO₂, whose ions really pair."], "caution": "Some of these results are doubtful; see the notes after them.", "structure": {"cell": {"a": 5.634, "b": 3.65, "c": 8.867}, "sites": [["V", "4c", -0.0284, 0.25, 0.1321], ["O", "4c", 0.203, 0.25, 0.2884], ["O", "4c", 0.4481, 0.25, 0.5818]], "relaxed_in": "r²SCAN+U (U = 1 eV on V)", "starting_structure": "a calculated one from the Alexandria database"}, "values": {"refractive_index_at_long_wavelengths": 2.11, "electronic_permittivity": 4.47, "refractive_index_at_589_nm": 2.3, "refractive_index_at_589_nm_by_polarisation": {"along a": 2.34, "along b": 2.07, "along c": 2.48}, "birefringence_at_long_wavelengths": 0.252, "birefringence_at_589_nm": 0.412, "abbe_number": null, "onset_of_direct_absorption_at_1_per_μm_eV": 2.53, "onset_above_band_gap_eV": 0.25, "onset_of_direct_absorption_at_10_per_μm_eV": 2.75, "direct_absorption_at_589_nm_per_μm": 0, "efficiency_of_an_ideal_solar_cell_0.5_μm_thick_by_direct_absorption_percent": 10.8}, "measured": ["Measured on VO2 (P21/c): electronic permittivity 12 (295 K, infrared micro-transmission).", "Measured on VO2 (P21/c): electronic permittivity 9.7.", "Measured on VO2 (P21/c): refractive index 2.51 (at 630 nm).", "Measured on VO2 (P21/c): refractive index 2.76 (at 3400 nm).", "Measured on VO2 (P21/c): refractive index 2.59."], "ground_state": {"method": "r²SCAN+U", "program": "dft", "energy_above_hull_meV_per_atom": 29, "magnetic_order": "ferromagnetic"}, "notes_on_the_results": {"notes": ["Every transition is moved up by 1.49 eV, which makes the least direct gap 2.37 eV, as in HSE06. The band gap in HSE06 is 2.28 eV, and without phonons nothing is absorbed between the two.", "The transition across r²SCAN+U's least direct gap, at Γ, is forbidden or nearly so: its Kane energy 2|p|²/m is under 0.01 eV. The first transition at that point whose mean Kane energy is 1 eV or more lies 2.58 eV higher.", "Some polarisation reaches 1 per μm at 2.51 eV, and at 2.65 eV all of them do, a spread of 0.14 eV. By axis, it is first reached at 2.63 eV along a, 2.65 eV along b and 2.51 eV along c.", "Up to 9 eV, the mean ε₂, smoothed, has peaks of 3.5 at 3.3 eV and 5.2 at 6.6 eV.", "The mean index rises by 0.4108 from 656 to 486 nm, for an Abbe number of 3.2, which doesn't count, since the crystal absorbs at or near those wavelengths.", "Sunlight (AM1.5G) offers 9.3 mA/cm² above the band gap of 2.28 eV, of which a film 500 nm thick on a mirror, with no reflection at its front, absorbs 6.0 by direct transitions. With only the radiative loss of a perfect absorber with that gap, a film's efficiency would be 10.8%. That is as uncertain as the absorption near the edge.", "The shift exceeds the gap that it corrects, so the strength of the absorption near the edge is uncertain. Where that absorption is strong, the index is uncertain too, even at long wavelengths. In a magnet one shift for all transitions is crude, and those within an ion's own shell, which colour many such crystals, are missing.", "The remaining notes are on the crystal's structure and ground state.", "The crystal's relaxation moved far from the starting structure.", "The crystal lies 29 meV per atom above another structure of this formula, one from our own calculations in space group P2_1/c.", "Another structure of this formula, a measured one (COD 3000344) in space group P2_1/c, lies 20 meV per atom below the crystal.", "The gap depends on the magnetic order: on the k-points of the final runs in r²SCAN+U, an order with opposed spins at +13.6 meV per V has a gap about 0.5 eV wider than the given order's."]}, "run_times": {"this_property": ["HSE06 single point with band energies (12 atoms, 54 k-points, bands at 4 k-points, spin-polarised): 37 s on 16 vCPUs (AMD EPYC).", "r²SCAN+U single point with independent-particle optics, 2 runs (12 atoms, 256 k-points, spin-polarised): 20 s (1 k-point for the optics, 37 empty bands) and 2.1 min (59 empty bands) on 16 vCPUs (AMD EPYC).", "Together these used 49 vCPU-minutes."]}}